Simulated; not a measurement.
{"formula": "EuAg2SiS4", "space_group": "I222", "property": "relaxed structure and formation energy", "method": {"name": "r²SCAN", "program": "dft", "known_error": "On compounds other than oxides and halides in our tests, it missed measured formation enthalpies by 0.06 eV per atom and volumes by 1.6% on average. Its competing phases and elements may have used any of our builds. Put on one zero, their energies agreed within 0.13 meV per atom in nine of ten, but about one magnetic run in fifty ended in another state."}, "notes": ["A learned potential took the relaxation's first steps, and DFT finished it. No distortion of lower symmetry was looked for, except any that an order of spins or orbitals brings, so the crystal may be unstable against one.", "The hull is built from a list of measured and predicted phases of these elements, in the same method. Most of those were relaxed by a learned potential and then loosely by DFT, which in a few left the potential's cell as it was.", "In our tests the cohesive energies of 22 transition metals missed by 0.4 eV per atom on average, and a compound carries its elements' errors in proportion.", "Our list of phases has no other structure of this formula, so none was compared.", "r²SCAN can make the volume of a compound of divalent Eu 5% too small.", "r²SCAN can choose the wrong magnetic order, or give one to a crystal that really has none."], "caution": "Some of these results are doubtful; see the notes after them.", "structure": {"cell": {"a": 6.78, "b": 6.811, "c": 7.491}, "sites": [["Ag", "4i", 0, 0, 0.2958], ["Eu", "2b", 0.5, 0, 0], ["Si", "2d", 0, 0.5, 0], ["S", "8k", 0.1823, 0.3159, 0.1604]], "relaxed_in": "r²SCAN", "before_relaxation": {"source": "a calculated one from the Open Quantum Materials Database", "space_group": "I222", "cell": {"a": 6.794, "b": 6.848, "c": 7.441}, "sites": [["Ag", "4i", 0, 0, 0.294], ["Eu", "2b", 0.5, 0, 0], ["Si", "2d", 0, 0.5, 0], ["S", "8k", 0.1826, 0.3166, 0.1632]]}}, "values": {"formation_energy_eV_per_atom": -0.996, "energy_above_hull_meV_per_atom": 0, "cohesive_energy_eV_per_atom": 4.05, "band_gap_eV": 0.69, "gap_is_direct": false, "least_direct_gap_eV": 0.74, "density_g_per_cm3": 5.03, "volume_Å3_per_atom": 21.62, "magnetic_order": "ferromagnetic", "kind_of_order_is_decided_in_this_method": false, "net_moment_μB_per_formula_unit": 7.0, "dimensions_of_bonding": 3, "is_polar": false, "nearest_neighbours_Å": {"Si–S": 2.13, "Ag–S": 2.51, "Eu–S": 3.09}, "neighbours": {"Ag": "4 S (2 at 2.51 and 2 at 2.68 Å) and 1 Ag at 3.06 Å [AgS₄, with angles of 93, 136 and 165°]", "Eu": "8 S (4 at 3.09 and 4 at 3.27 Å) [EuS₈ triangular dodecahedron]", "Si": "4 S at 2.13 Å [SiS₄ tetrahedron]", "S": "1 Si at 2.13 Å, 2 Ag at 2.51 and 2.68 Å and 2 Eu at 3.09 and 3.27 Å"}, "shortest_distances_of_other_pairs_Å": {"Ag–Si": 3.72, "Ag–Eu": 3.73, "Eu–Si": 3.75}, "lowest_mixture_of_other_formulas": [{"formula": "Eu3Si2S8", "space_group": "R-3c", "share_of_atoms": 0.542, "formation_energy_eV_per_atom": -1.578, "structure_is_by_analogy": true}, {"formula": "Ag10Si3S11", "space_group": "P-1", "share_of_atoms": 0.286, "formation_energy_eV_per_atom": -0.4, "structure_is_from": "the Materials Project"}, {"formula": "Ag8SiS6", "space_group": "Pna2_1", "share_of_atoms": 0.089, "formation_energy_eV_per_atom": -0.295, "structure_is_from": "the Materials Project"}, {"formula": "Ag", "share_of_atoms": 0.083}], "energy_above_that_mixture_meV_per_atom": -1}, "notes_on_the_results": {"notes": ["The lowest orders that were compared lie within 1 meV per magnetic atom of each other, so in this method the crystal would order only below about 10 K, if at all, unless other pairs of spins couple more strongly.", "Through its 4 S, Ag shares edges with 4 Eu, and corners with 4 Ag (Ag–S–Ag 138°) and 4 Si. Through its 8 S, Eu shares edges with 8 Ag and 2 Si, and corners with 8 Eu and 4 Si. Through its 4 S, Si shares edges with 2 Eu, and corners with 8 Ag and 4 Eu.", "The formation energy is relative to fcc Ag, distorted bcc Eu (antiferromagnetic in r²SCAN), diamond Si and orthorhombic S₈.", "The relaxed crystal is itself among the listed phases, one from Alexandria.", "The magnetic order is undecided, since the lowest states are too close to rank with confidence.", "The band gap is indirect, from the zone-boundary point k = (0, 0, 1) to Γ. Both edges of the gap belong to the majority spin. The least direct gap within one spin lies at Γ. r²SCAN puts europium's filled 4f states too high, so the real gap may be much wider than r²SCAN's. Here k is in the reciprocal axes of the conventional cell."]}, "run_times": {"relaxation_and_ground_state": ["The learned potential PET-OMat, first guess at the structure, which DFT may not use (8 atoms): 7 s on 4 vCPUs (AMD EPYC).", "r²SCAN single point, 6 runs (spin-polarised): from 10 s (8 atoms, 128 k-points, light settings) to 26 s (8 atoms, 256 k-points) on 4 vCPUs (AMD EPYC), summing to 1.8 min.", "r²SCAN single point, 6 runs (spin-polarised): from 12 s (16 atoms, 64 k-points, light settings) to 54 s (32 atoms, 4×4×4 k-mesh) on 16 vCPUs, summing to 2.3 min.", "r²SCAN relaxation (8 atoms, 108 k-points, spin-polarised, 5 steps): 14 s on 16 vCPUs (AMD EPYC).", "r²SCAN single point with band energies (8 atoms, 256 k-points, bands at 153 k-points, spin-polarised): 21 s on 16 vCPUs (AMD EPYC).", "r²SCAN single point with band energies (8 atoms, 256 k-points, bands at 15 k-points, spin-polarised): 29 s on 4 vCPUs (AMD EPYC).", "Together these used 56 vCPU-minutes."]}}